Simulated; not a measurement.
{"film": "amorphous In–Ga–Zn oxide (In:Ga:Zn = 1:2:1)", "defect": "an oxygen vacancy", "method": "Plane-wave PAW DFT in VASP 6.6.1, with the potentials In_d, Ga_d_GW, Zn, O and H, at 450 eV, in a periodic amorphous cell of about 72 metal atoms, made self-consistent at the one k-point (¼, ¼, ¼). Each run begins with a rough one in PBEsol, which in a charged cell gives a BRMIX warning, as it starts from neutral atoms. Every run is a single point at a structure that r²SCAN relaxed in our DFT code, in a cell that a learned potential had quenched. A defect's structure is a minimum from a search about one site. It needn't be the lowest there, nor its charge the stable one. The cell has one defect for about 100 O, and a uniform background cancels any charge. Its O are matched to the perfect film's by the least movement, which also names any vacant site, and a distance from the defect is from the nearest of that site and its H. r²SCAN and LAK are meta-GGAs, and HSE06 is a screened hybrid. A hyperfine coupling, as ESR or ENDOR sees it, is between the cell's one unpaired electron and a nucleus, with the atoms at rest, scalar relativity and no spin–orbit coupling. It has an isotropic (Fermi contact) part and a dipolar one, and its principal values include both. The core's polarisation is included for O, and left out for the metals. The nuclear g-factors are 5.586 for ¹H, −0.758 for ¹⁷O, 1.231 for ¹¹⁵In, 1.344 for ⁶⁹Ga and 0.350 for ⁶⁷Zn, from PySCF's table. An atom's spin is that within its own sphere, so the atoms' spins add up to less than one, and H's small sphere holds only about 37% of a neutral H atom's. The spread is the share of the atoms over which the spin lies, by the participation ratio of their spins' sizes. The pattern's standard deviation is that in field of all the ESR lines together, resolved splittings included, from the couplings of all the cell's In, Ga and H, taken as those isotopes, over all directions, at a g of 2 and in a much greater field. It isn't one line's width, and where one nucleus gives most of it, ESR may see separate lines. In, Ga and Zn count as bonded to O within 2.65, 2.35 and 2.5 Å, and to H within 2.45, 2.2 and 2.25, and H to O within 1.3.", "film's_making": "The film is modelled by 8 cubic, periodic and stoichiometric cells of 171 atoms, with no surface and no hydrogen of their own. A learned potential cooled each from a melt, at 10 K/ps from 1,900 to 700 K, at no pressure. r²SCAN relaxed the cells to zero pressure, though a cube keeps a shear stress of about 1 GPa, and aged them: it put a vacancy (neutral, and +2) or a proton at each O, or a hydride beside each metal atom, relaxed, undid that and relaxed again, and kept any form that was over 0.04 eV lower with no O–O or metal–metal bond. A wider search can still find lower ones. A sputtered or ALD film isn't made so, and its structure may differ.", "known_errors": "Such a form is almost never the stable one, and many sites have none. Of about 2,100, 99% lay over the mean of the two neighbouring charges in HSE06, and a neutral H atom by 1.7 to 3.2 eV. In eight small radicals in r²SCAN, each element's largest principal values were on average within 3% of those of PySCF with all electrons. In another, whose spin lies in a p orbital of O, r²SCAN's isotropic part there was 50% too large, and HSE06's 4%. At a Zn with spin in its d shell, the core's term that is left out can exceed the isotropic coupling. In six defects' cells in r²SCAN, four k-points moved the largest isotropic coupling by at most 3%, though in three the gap closed, so a larger cell, which wasn't tried, might not hold the electron so. LAK's and HSE06's values are at r²SCAN's structure, and would differ at their own. No second code has repeated a film.", "lab_check": "Against the largest principal values at ten nuclei, of interstitial Zn in ZnSe, H in CaF₂, muonium in MgO and the radicals ZnH, GaO and InO, HSE06's median miss was 5%, with eight within 30%, which passes our bars of 15% and three quarters. r²SCAN's was 5%, and LAK's 6%. But the only Ga and In among them, in GaO and InO, were 46 and 68% too small in HSE06, 30 and 44% in r²SCAN, and 10 and 12% in LAK. We found no measured coupling of a vacancy, or in a film.", "series": "Hyperfine couplings: oxygen vacancies in amorphous In–Ga–Zn oxide (In:Ga:Zn = 1:2:1)", "cell": {"name": "cell 1, site 132", "atoms_with_no_defect": "In18 Ga36 Zn18 O99", "side_Å": 12.86, "film's_density_g/cm³": 5.66}, "charge": "+1", "metals_about_the_vacant_site_in_the_perfect_film": "InGa2Zn", "atoms_within_4_Å_of_the_defect_or_described_below,_by_their_numbers_in_this_cell,_xyz_in_Å": "the vacant site: 0.00 0.00 0.00; Ga 20: 1.55 -0.52 0.70; In 4: 0.08 -0.82 -1.74; O 72: -1.45 1.44 -0.01; Ga 25: -1.83 0.03 1.10; O 100: 1.12 0.63 2.04; Zn 63: 0.18 2.30 -0.85; O 142: -0.91 -1.36 1.93; O 90: 0.16 1.25 -2.55; O 127: -0.56 -2.70 -0.99; O 163: 1.80 -2.31 0.60; O 143: -1.90 -0.61 -2.39; O 74: 2.06 2.53 -0.50; O 158: 3.30 0.19 0.55; O 102: 1.79 -1.80 -2.37; O 113: -3.42 -0.64 0.36; O 116: -2.06 0.99 2.68; Zn 56: 0.44 -0.38 3.48; Zn 60: 2.77 1.63 1.96; Ga 46: -3.40 -1.14 -1.46; Zn 69: -1.65 1.07 -3.35; Ga 26: -2.70 2.83 -0.51; In 8: 1.74 -2.42 -4.34; In 14: -1.56 -3.76 -2.49", "electrons": "one more than O²⁻, OH⁻, H⁻ and H₂ need", "spin's_spread": {"r²SCAN": 0.052, "LAK": 0.051, "HSE06": 0.045}, "atom_with_the_most_spin_in_its_sphere": {"r²SCAN": "Ga 20", "LAK": "Ga 20", "HSE06": "Ga 20"}, "nuclei,_which_are_any_H_and_the_atoms_with_the_most_spin_or_contact_density": [{"nucleus": "⁶⁹Ga of atom 20", "neighbours": "O at 1.81, 1.82 and 1.90 Å; nearest metal Zn at 2.78 Å", "from_the_defect_Å": 1.78, "in_the_perfect_film": "O at 1.81, 1.82, 1.84 and 1.91 Å; nearest metal Zn at 2.74 Å", "moved_from_there_Å": 0.24, "spin_in_s,_p_and_d": {"r²SCAN": "0.051 0.089 0.019", "LAK": "0.053 0.090 0.018", "HSE06": "0.053 0.093 0.020"}, "isotropic_coupling_MHz": {"r²SCAN": 958, "LAK": 984, "HSE06": 965}, "principal_values_MHz": {"r²SCAN": [892, 900, 1082], "LAK": [914, 921, 1118], "HSE06": [898, 904, 1093]}}, {"nucleus": "¹¹⁵In of atom 4", "neighbours": "O at 2.07, 2.09, 2.12 and 2.23 Å; nearest metal Ga at 2.87 Å", "from_the_defect_Å": 1.93, "in_the_perfect_film": "O at 2.06, 2.07, 2.10, 2.12 and 2.23 Å; nearest metal Zn at 2.88 Å", "moved_from_there_Å": 0.19, "spin_in_s,_p_and_d": {"r²SCAN": "0.039 0.066 0.016", "LAK": "0.039 0.073 0.015", "HSE06": "0.048 0.069 0.017"}, "isotropic_coupling_MHz": {"r²SCAN": 1137, "LAK": 1105, "HSE06": 1259}, "principal_values_MHz": {"r²SCAN": [1057, 1064, 1289], "LAK": [1021, 1028, 1267], "HSE06": [1174, 1180, 1424]}}, {"nucleus": "¹⁷O of atom 163", "neighbours_(and_how_many_O_each_metal_has)": "Ga at 1.81 Å (3 O), Zn at 1.98 Å (4 O), In at 2.12 Å (5 O)", "from_the_defect_Å": 2.99, "in_the_perfect_film": "Ga at 1.81 Å (4 O), Zn at 1.97 Å (4 O), In at 2.12 Å (5 O)", "moved_from_there_Å": 0.07, "spin_in_s,_p_and_d": {"r²SCAN": "0.004 0.068 0.000", "LAK": "0.004 0.069 0.000", "HSE06": "0.005 0.065 0.000"}, "isotropic_coupling_MHz": {"r²SCAN": -36.6, "LAK": -39.7, "HSE06": -35.5}, "principal_values_MHz": {"r²SCAN": [-22.6, -23.0, -64.3], "LAK": [-26.2, -26.7, -66.2], "HSE06": [-21.9, -22.3, -62.4]}}, {"nucleus": "¹⁷O of atom 100", "neighbours_(and_how_many_O_each_metal_has)": "Ga at 1.82 Å (3 O), Zn at 1.89 Å (5 O), Zn at 1.93 Å (4 O)", "from_the_defect_Å": 2.41, "in_the_perfect_film": "Ga at 1.82 Å (4 O), Zn at 1.86 Å (5 O), Zn at 1.90 Å (4 O)", "moved_from_there_Å": 0.36, "spin_in_s,_p_and_d": {"r²SCAN": "0.004 0.053 0.000", "LAK": "0.004 0.055 0.000", "HSE06": "0.004 0.050 0.000"}, "isotropic_coupling_MHz": {"r²SCAN": -34.3, "LAK": -36.1, "HSE06": -31.7}, "principal_values_MHz": {"r²SCAN": [-23.3, -23.7, -55.9], "LAK": [-25.3, -25.7, -57.2], "HSE06": [-21.2, -21.4, -52.6]}}, {"nucleus": "¹¹⁵In of atom 8", "neighbours": "O at 2.07, 2.14, 2.14, 2.21 and 2.31 Å; nearest metal Ga at 2.96 Å", "from_the_defect_Å": 5.26, "in_the_perfect_film": "O at 2.06, 2.10, 2.17, 2.20 and 2.44 Å; nearest metal Ga at 2.95 Å", "moved_from_there_Å": 0.09, "spin_in_s,_p_and_d": {"r²SCAN": "0.004 0.002 0.001", "LAK": "0.004 0.002 0.001", "HSE06": "0.004 0.002 0.001"}, "isotropic_coupling_MHz": {"r²SCAN": 118, "LAK": 103, "HSE06": 104}, "principal_values_MHz": {"r²SCAN": [116, 116, 123], "LAK": [100, 100, 108], "HSE06": [101, 101, 109]}}, {"nucleus": "¹¹⁵In of atom 14", "neighbours": "O at 2.06, 2.09, 2.10, 2.13, 2.30 and 2.62 Å; nearest metal Ga at 2.95 Å", "from_the_defect_Å": 4.78, "in_the_perfect_film": "O at 2.06, 2.08, 2.08, 2.11, 2.28 and 2.61 Å; nearest metal Ga at 2.94 Å", "moved_from_there_Å": 0.1, "spin_in_s,_p_and_d": {"r²SCAN": "0.001 0.001 0.000", "LAK": "0.001 0.001 0.000", "HSE06": "0.001 0.001 0.000"}, "isotropic_coupling_MHz": {"r²SCAN": 29.1, "LAK": 25.0, "HSE06": 26.3}, "principal_values_MHz": {"r²SCAN": [27.9, 27.9, 31.6], "LAK": [23.7, 23.7, 27.5], "HSE06": [25.1, 25.1, 28.7]}}], "ESR_pattern's_standard_deviation_mT": {"whole": {"r²SCAN": 124.0, "LAK": 121.2, "HSE06": 135.9}, "without_the_nucleus_that_adds_most": {"r²SCAN": 40.5, "LAK": 41.0, "HSE06": 40.3}}, "run_times": ["r²SCAN single point with spin, and hyperfine couplings, in VASP (170 atoms): 1,609 s on 16 vCPUs (Intel Xeon).", "LAK single point with spin, and hyperfine couplings, in VASP (170 atoms): 1,282 s on 16 vCPUs (Intel Xeon).", "HSE06 single point with spin, and hyperfine couplings, in VASP (170 atoms): 4,434 s on 32 vCPUs (AMD EPYC)."]}